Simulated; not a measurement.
{"formula": "Mn3Pd12Al", "space_group": "P4/mmm", "property": "magnetic ground state among collinear orders", "method": {"name": "r²SCAN", "program": "dft", "known_error": "On metals of V to Ni other than oxides and halides in our tests, it told rightly whether a magnet has a net moment or is an antiferromagnet in 82 of 96, made strong magnets' net moments 14% too large on average, and gave moments to 13 of 22 that have no magnetic order. Its competing phases and elements may have used any of our builds. Put on one zero, their energies agreed within 0.13 meV per atom in nine of ten, but about one magnetic run in fifty ended in another state."}, "notes": ["The moments are spins alone, and a site's is that within a sphere whose radius is about 0.4 of its atom's shortest bond.", "A label such as Mn1 counts that element's sites, in the structure's order.", "Moments that are too large can reverse the polarisation's sign, as they do in iron.", "In our tests r²SCAN made most magnetic metals' net moments too large, a few by over half. A weak moment can be several times too large, and even a large one may not be real."], "caution": "Some of these results are doubtful; see the notes after them.", "values": {"magnetic_order": "ferromagnetic", "kind_of_order_is_decided_in_this_method": false, "net_moment_μB_per_formula_unit": 14.71, "magnetisation_T": 0.73, "site_moments_μB": {"Mn1": 4.18, "Mn2": 4.17, "Pd1": 0.27, "Pd2": 0.07, "Pd3": 0.2, "Pd4": 0.24, "Pd5": 0.12}, "spin_polarisation_at_fermi_level_percent": -26, "list_of_orders": [{"order": "parallel spins", "energy_meV_per_magnetic_atom": 0}, {"order": "spins opposed in none of the Mn1–Mn1 pairs at 3.89 Å, none of the Mn1–Mn2 pairs at 3.92 Å and all of the Mn2–Mn2 pairs at 7.74 Å", "energy_meV_per_magnetic_atom": 5.9}, {"order": "spins opposed in 1/4 of the Mn1–Mn1 pairs at 3.89 Å, none of the Mn1–Mn2 pairs at 3.92 Å and none of the Mn2–Mn2 pairs at 7.74 Å", "energy_meV_per_magnetic_atom": 8.4}, {"order": "spins opposed in all of the Mn1–Mn1 pairs at 3.89 Å, none of the Mn1–Mn2 pairs at 3.92 Å and none of the Mn2–Mn2 pairs at 7.74 Å", "energy_meV_per_magnetic_atom": 46}]}, "structure": {"cell": {"a": 3.9, "c": 15.527}, "sites": [["Mn", "1a", 0, 0, 0], ["Mn", "2g", 0, 0, 0.2518], ["Pd", "1c", 0.5, 0.5, 0], ["Pd", "1d", 0.5, 0.5, 0.5], ["Pd", "2h", 0.5, 0.5, 0.2513], ["Pd", "4i", 0, 0.5, 0.1256], ["Pd", "4i", 0, 0.5, 0.3779], ["Al", "1b", 0, 0, 0.5]], "relaxed_in": "r²SCAN", "starting_structure": "a calculated one from the Alexandria database"}, "ground_state": {"method": "r²SCAN", "program": "dft", "energy_above_hull_meV_per_atom": 16}, "notes_on_the_results": {"notes": ["By their coarse meshes of k-points, the list's energies can be several meV off.", "The polarisation is averaged over about 0.1 eV, and is negative since it favours the minority spin.", "The magnetic order is undecided, since the lowest states are too close to rank with confidence. One of them has opposed spins and no net moment, and the values are for another.", "This is the lowest state found from 14 collinear starts. The list's distances and energies, per Mn, are from rougher runs with fewer k-points, on the structure relaxed from parallel spins. With the two compared states relaxed and with the full k-points, the best other state lies 1.5 meV per Mn higher. The list leaves out further states, from +23 up."]}}